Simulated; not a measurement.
{"formula": "Ba3MgGe2", "space_group": "Ibam", "property": "effective masses", "method": {"name": "r²SCAN without spin–orbit coupling or phonons, as the bare bands' conductivity masses, averaged over each edge's carriers at 300 K", "program": "The DFT code and BoltzTraP2 26.3.1", "known_error": "In our tests against HSE06 with spin–orbit coupling, r²SCAN's mean masses were 8% off for the electrons of 12 semiconductors and 13% off for the holes of nine, which were mostly too light."}, "notes": ["A carrier's mass is the harmonic mean over directions.", "The distance to the next band is the least at one k-point, among the states within 0.1 eV of the edge."], "caution": "The crystal's structure or ground state is in some doubt; see the notes after the results.", "structure": {"cell": {"a": 7.838, "b": 15.394, "c": 7.002}, "sites": [["Ba", "4a", 0, 0, 0.25], ["Ba", "8j", 0.1869, 0.3193, 0], ["Mg", "4b", 0.5, 0, 0.25], ["Ge", "8j", 0.2081, 0.6077, 0]], "relaxed_in": "r²SCAN", "starting_structure": "a calculated one from the Alexandria database"}, "values": {"electron_mass_mₑ": 0.34, "electron_masses_by_direction_mₑ": {"along c": 0.25, "along a": 0.25, "along b": 1.2}, "electron_density_of_states_mass_mₑ": 0.38, "effective_density_of_conduction_states_at_300_K_per_cm3": 5.8e+18, "conduction_bottom_at": "Γ", "distance_to_the_next_conduction_band_eV": 0.23, "hole_mass_mₑ": 0.76, "hole_masses_by_direction_mₑ": {"along c": 0.53, "along a": 0.66, "along b": 1.8}, "hole_density_of_states_mass_mₑ": 0.84, "effective_density_of_valence_states_at_300_K_per_cm3": 1.9e+19, "valence_top_at": "Γ", "distance_to_the_next_valence_band_eV": 0.1}, "ground_state": {"method": "r²SCAN", "program": "dft", "energy_above_hull_meV_per_atom": 74, "magnetic_order": "none"}, "notes_on_the_results": {"notes": ["The remaining notes are on the crystal's structure and ground state.", "In r²SCAN, a gap as narrow as this crystal's is often half the real one, or less."]}, "run_times": {"this_property": ["r²SCAN single point with band energies (12 atoms, 48 k-points, bands at 30 k-points): 19 s on 4 vCPUs (AMD EPYC).", "r²SCAN single point with band energies, 5 runs (12 atoms, 48 k-points): from 17 s (bands at 320 k-points) to 24 s (bands at 157 k-points) on 16 vCPUs (AMD EPYC), summing to 1.8 min.", "BoltzTraP2, band interpolation and Boltzmann transport (12 atoms, 5 bands, 578 irreducible k-points): 12 s on 4 vCPUs (AMD EPYC).", "Together these used 30 vCPU-minutes."]}}